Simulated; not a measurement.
{"step": "SiF2I* → SiF2* + I*", "face": "Ti₅Si₃(0001)", "about": "Part of a network of reactions for the thermal atomic layer deposition of Ti5Si3 on itself. The slab was cut from the crystal at rev-vdW-DF2's lattice (a = 7.444, c = 5.105 Å), and is 7.7 Å thick, with its lowest 53% of atoms held and Si and Ti outermost. In rev-vdW-DF2 it had the lowest surface energy of 13 endings of 3 low-index faces that aren't polar, each in its smallest cell, at chemical potentials midway between those of the film's equilibria with its two neighbouring solids. It's a magnet in rev-vdW-DF2, with up to 0.3 μB on an atom, and the learned potentials that proposed its structures take no spin. In rev-vdW-DF2's tests of this slab with Cl, CO and an adatom, a finer k-mesh than the energies' moved an energy of adsorption by up to 0.005 eV (0.2%), and more held layers by 0.08 eV (3.8%), where the percentages are of those energies' mean size. The moments lie in the slab's held underside, and the calculated crystal has none. They vary by a few μB a cell with the method and the k-mesh, at little cost in energy. r²SCAN+rVV10 would make the clean slab a stronger magnet, and 10 meV an atom lower than without spin, but that state isn't used.", "method": "Plane-wave PAW DFT in our DFT code. rev-vdW-DF2 made the structures and vibrations, from starts that learned potentials proposed, and r²SCAN+rVV10, optB88-vdW and RPBE are single points on those structures. optB88-vdW is close kin to rev-vdW-DF2, so their agreement shows little, and RPBE has no dispersion, so it binds large fragments too weakly. A star marks what is adsorbed. Each fragment is alone in its cell on a clean face, where a film that grows is crowded and rough. Energies are electronic, with no zero-point energy unless they say so. The slab is Ti54Si36, with its lowest 48 atoms held, in a cell of 1.44 nm² by 25 Å, with a dipole correction. Its k-mesh is 2×2 shifted for structures and 3×3 shifted for energies, which are extrapolated from a Gaussian smearing of 0.2 eV. Each energy had a search for lower electronic states. rev-vdW-DF2's also tested for a magnet, and the other methods have spin only where it found one. Wavenumbers are with the slab held still, so by the reduced mass the stretch of a bond to one of its atoms is too low, by up to about half where that atom is much the lighter. Reactants and products are each at their lowest found, and apart, from runs that aren't among those timed here. Atoms count as bonded within 1.22 times the sum of their covalent radii plus 0.1 Å, and hollows of different stacking aren't told apart.", "search": "The learned potential PET-MAD began 18 scans and 40 guesses with the bonds half made, and refined the lowest, which it also tried at 24 other places. Another learned potential climbed from 32 copies of the lowest tops. A second search began from a low pose of SiF2I* that DFT had relaxed, and DFT also tried pulling that apart. DFT tried 2 of the lowest paths, and a lower one may exist. Moves between sites and conformers are taken to be faster than the step. One calculator jumped between all these structures, which is the likely cause of any warning on its trajectory's energy.", "known_errors": ["Against 15 barriers of small molecules on Ru, Rh, Ir and NiAl, derived from measurements (three are those of functionals that match molecular beams, one of them RPBE), the mean absolute error was 0.41 eV (46% of the mean size) in rev-vdW-DF2, 0.50 (55%) in r²SCAN+rVV10, 0.35 (39%) in optB88-vdW and 0.16 (18%) in RPBE. On average rev-vdW-DF2 put the 7 from the gas 0.56 eV (77%) too low, the 5 splittings on the surface 0.29 eV (31%) too low and the 3 recombinations 0.28 eV (22%) too high. In rev-vdW-DF2, 29 differences between them of over 0.2 eV (0.87 on average) were 58% off, and 86% had the right sign. So rev-vdW-DF2 missed our pass mark (0.2 eV and 25%, with differences under 50% off and 85% right in sign). RPBE met it. Trends between faces are barely tested. No measured case had a halogen, a precursor or a large ligand, or was on Mo or a silicide.", "A random 162 steps were searched again on PET-MAD alone, about three times as hard and from another seed. In rev-vdW-DF2 its top was over 0.1 eV lower (about 14% of a typical barrier) in 24, and that much higher in 11. Only 10 of the lower ones were converged saddles that lead to the products, and those were at most 0.5 eV lower.", "As a test of the program alone, VASP made r²SCAN+rVV10 single points on the same structures for 1099 steps of smaller fragments without spin. Its barriers differed from our DFT code's by a mean 0.004 eV (0.6% of their mean size), and by at most 0.03."], "outcome": "On the lowest proposed path DFT found no saddle, and its start relaxed straight to the products. The top is no stationary point: DFT relaxed it with its reacting coordinates held where PET-MAD's path was highest, and with springs on any other bond within the adsorbate that was about to part.", "top_above_the_reactants_eV": {"rev-vdW-DF2": 0.64, "r²SCAN+rVV10": 0.66, "optB88-vdW": 0.71, "RPBE": 0.66, "range": "0.07 eV, 10% of their mean size (0.07 eV without RPBE)"}, "reaction_energy_eV": {"rev-vdW-DF2": -1.37, "r²SCAN+rVV10": -1.36, "optB88-vdW": -1.35, "RPBE": -1.08, "range": "0.29 eV, 22% of their mean size (0.02 eV without RPBE)", "signs": "agree"}, "rates": {"about": "By transition-state theory, at kT/h over the highest in free energy of the top and the two sides, with no tunnelling, diffusion or count of equivalent paths. Where two fragments meet, a constant is per site, and is to be multiplied by both coverages. The adsorbate's atoms vibrate harmonically on a rigid slab, with imaginary modes and those under 50 cm⁻¹ raised to that, which understates the entropy of what is loosely bound.", "°C": [200, 300, 400], "forward": {"rev-vdW-DF2_zero_point_change_to_the_top_eV": -0.01, "rev-vdW-DF2_prefactor_over_the_top_at_300_°C_per_s": "1.0e+12", "log10_rate_constant_per_s": {"rev-vdW-DF2": [5.2, 6.4, 7.3], "r²SCAN+rVV10": [5.0, 6.3, 7.1], "optB88-vdW": [4.5, 5.8, 6.8], "RPBE": [5.0, 6.3, 7.1], "range": [0.7, 0.6, 0.5], "range_without_RPBE": [0.7, 0.6, 0.5]}}, "backward": {"rev-vdW-DF2_zero_point_change_to_the_top_eV": 0.0, "rev-vdW-DF2_prefactor_over_the_top_at_300_°C_per_s": "4.8e+12", "log10_rate_constant_per_s": {"rev-vdW-DF2": [-8.8, -5.0, -2.4], "r²SCAN+rVV10": [-8.9, -5.1, -2.5], "optB88-vdW": [-9.3, -5.4, -2.7], "RPBE": [-5.9, -2.7, -0.4], "range": [3.4, 2.7, 2.3], "range_without_RPBE": [0.5, 0.4, 0.3]}}}, "in_rev-vdW-DF2": {"apart": {"SiF2I*": "F to 1 Ti (×2); Si to 3 Ti; I to 1 Ti", "SiF2*": "F to 1 Ti (×2); Si to 3 Ti", "I*": "I to 3 Ti"}, "along_the_path": {"top": {"eV_against_the_top_on_the_structures_mesh": 0.0, "parting_Si2–I4_Å": 2.93, "bonded": "Si to 3 Si and 3 Ti; F to 1 Ti; I to 1 Ti"}, "after": {"eV_against_the_top_on_the_structures_mesh": -1.06, "parting_Si2–I4_Å": 4.42, "bonded": "Si to 2 Si and 2 Ti; F to 1 Ti; I to 3 Ti"}}, "at_the_top": {"bonds_to_the_slab_Å": {"Si2–Ti(s)": [2.43, 2.89, 3.14], "Si2–Si(s)": [2.68, 2.75, 2.92], "F3–Ti(s)": [2.22], "I4–Ti(s)": [2.75]}, "own_bonds_Å": {"F1–Si2": 1.62, "Si2–F3": 1.73, "Si2–I4": 2.93}, "bader_charge_e": -0.85, "bader_charges_e": {"F1": -0.87, "Si2": 1.33, "F3": -0.86, "I4": -0.46}, "work_function_eV": {"clean": 4.54, "with_it": 4.76}, "d_band_centre_of_the_bonded_atoms_when_clean_eV": 1.04, "moment_of_the_cell_μB": {"clean": 2.07, "with_it": 0.96}, "largest_move_of_a_slab_atom_Å": 0.32, "wavenumbers_cm-1": "17i 37 99 106 133 165 194 216 231 345 568 797", "structure_Å": "F1 0.00 0.00 2.48; Si2 -0.24 1.07 1.28; F3 -1.65 1.81 1.96; I4 1.55 2.92 2.69; Ti(s) -0.02 0.93 -1.13; Ti(s) 2.07 2.75 -0.01; Ti(s) -2.68 1.92 0.00; Si(s) 2.14 0.05 -0.06; Si(s) -1.87 -0.53 -0.11; Si(s) -0.43 3.29 -0.31"}}, "notes": ["Another path has a saddle in rev-vdW-DF2, at +0.10 eV from this top."], "doubts": ["Some of these results are doubtful; see the notes after them."], "notes_on_the_results": {"doubts": ["SiF2I* has no spin in r²SCAN+rVV10, which would make the slab a stronger magnet. Its energy includes rev-vdW-DF2's change with spin less the clean slab's, of -0.01 eV.", "SiF2I* had the program's warning on its electronic state: unconfirmed state.", "SiF2* has no spin in r²SCAN+rVV10, which would make the slab a stronger magnet. Its energy includes rev-vdW-DF2's change with spin less the clean slab's, of -0.01 eV.", "SiF2* had the program's warning on its electronic state: unconfirmed state.", "I* has no spin in r²SCAN+rVV10, which would make the slab a stronger magnet. Its energy includes rev-vdW-DF2's change with spin less the clean slab's, of -0.03 eV.", "I* had the program's warning on its electronic state: unconfirmed state.", "The top has no spin in r²SCAN+rVV10, which would make the slab a stronger magnet. Its energy includes rev-vdW-DF2's change with spin less the clean slab's, of -0.02 eV.", "The top had the program's warning on its electronic state: changed order, unconfirmed state."]}, "run_times": ["a search for a fragment's poses with the learned potential PET-MAD (94 atoms): 796 s on 16 vCPUs (Intel Xeon).", "a search for a step's saddles with the learned potential PET-MAD, 2 runs (94 atoms): 1,026 to 1,591 s each on 16 vCPUs (AMD EPYC, Intel Xeon).", "rev-vdW-DF2 search for a saddle and its ends in our DFT code, with the learned potential PET-MAD choosing the steps, 3 runs (94 atoms): 3,264 to 9,374 s each on 16 vCPUs (Intel Xeon).", "rev-vdW-DF2 relaxation of a slab in our DFT code (90 atoms): 360 s on 16 vCPUs (AMD EPYC).", "rev-vdW-DF2 single point on a slab in our DFT code, with a search for lower electronic states, 5 runs (90 to 94 atoms): 38 to 9,352 s each on 16 vCPUs (AMD EPYC, Intel Xeon).", "r²SCAN+rVV10 single point on a slab in our DFT code, with a search for lower electronic states, 2 runs (90 to 94 atoms): 326 to 334 s each on 16 vCPUs (Intel Xeon).", "optB88-vdW single point on a slab in our DFT code, with a search for lower electronic states, 2 runs (90 to 94 atoms): 889 to 2,859 s each on 16 vCPUs (AMD EPYC, Intel Xeon).", "RPBE single point on a slab in our DFT code, with a search for lower electronic states, 2 runs (90 to 94 atoms): 1,175 to 1,646 s each on 16 vCPUs (AMD EPYC, Intel Xeon).", "searches for saddles and their ends with a learned potential, and not DFT (94 atoms): 40 s on one shared H100.", "rev-vdW-DF2 force constants of an adsorbate by finite differences in our DFT code (94 atoms): 1,405 s on 16 vCPUs (AMD EPYC)."]}